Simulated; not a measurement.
{"material": "amorphous Hf₇₉Ta₁₂Si₉ oxide", "family": "amorphous high-κ oxides", "design": {"base": "Hf", "second": "Ta", "second_percent": 12, "third": "Si", "third_percent": 9, "fourth": null, "fourth_percent": 0, "nitrogen": 0}, "nominal_atomic_percent": {"Hf": 25.82, "O": 67.32, "Si": 2.94, "Ta": 3.92}, "method": "One cell of this glass, which learned potentials quenched from the melt and DFT then relaxed. One cell's values scatter about the glass's. Springs kept the hot anions from pairing. So fast a quench leaves more disorder than a real glass has, and the composition may really crystallise or unmix. VASP then calculated the cells in r²SCAN+rVV10 at one k-point, without spin. A cell counts as relaxed if no force is over 0.15 eV/Å. A learned potential proposes how the ions follow a strain or a field, and directions in which it slides are pinned. That can leave one cell's modulus a fifth too high. The moduli are Voigt's averages, an upper bound. Neighbours are counted within 1.32 times the cation's usual distance to its three nearest anions, and their means are over the cations. The mean bond length averages each kind of bond's median. The formation energy is from the elements' crystals and molecules, whose runs had their own cutoff and k-meshes, with no correction. The electrons' responses are plain r²SCAN's. The spectrum is of independent electrons on a finer mesh, with the empty bands raised by HSE06's shift. Tauc's line is fitted where α is 30,000 to 200,000 per cm, and no gap is given where it ends well below the cells' lowest transitions. The index is at 633 nm, from ε∞ in a finite field, with that spectrum's dispersion.", "check_against_measurements": {"summary": "Against measurements on dense films and bulk glasses of oxides and oxynitrides, this method's mean error, and its root-mean-square error in a change, were: density 1% low and 5% (45 cases); Young's modulus 18% low and 21% (29 cases); index 1% high and 3% (34 cases); dielectric constant κ 3% low and 37% (76 cases); Tauc gap 13% low and 23% (31 cases, and 1 with no value). Over amorphous materials of all sorts, they were 1% high and 2% for 50 bond lengths, and 1% high and 13% for 53 coordination numbers. No formation energy or thermal conductivity was compared.", "properties": {"density": {"bar": "met", "least_change_taken_as_resolved": "12%"}, "Young's modulus": {"bar": "missed, with an error in a change of 21% (23% among films), against a bar of 11% and 64% for predicting no change", "least_change_taken_as_resolved": "26%"}, "refractive index": {"bar": "missed, with an error in a change of 4.1% among films, against a bar of 3.5% and 19% for predicting no change", "least_change_taken_as_resolved": "7%"}, "dielectric constant κ": {"bar": "missed, with an error in a change of 37% (45% among films), against a bar of 15% and 90% for predicting no change", "least_change_taken_as_resolved": "57%"}, "Tauc gap": {"bar": "missed, with an error in a change of 23%, against a bar of 9% and 39% for predicting no change", "least_change_taken_as_resolved": "26%"}, "mean bond length": {"bar": "missed, with an error in a change of 2.7% among films, against a bar of 2% and 22% for predicting no change", "least_change_taken_as_resolved": "4%"}, "mean coordination number": {"bar": "missed, with an error in a change of 13% (15% among films), against a bar of 10% and 69% for predicting no change", "least_change_taken_as_resolved": "17%"}}}, "atoms_in_the_cell": {"Hf": 26, "O": 68, "Si": 3, "Ta": 4}, "density_g_per_cm3": 8.694, "youngs_modulus_gpa": 126.576, "mean_coordination": 6.091, "mean_bond_length_angstrom": 2.061, "formation_energy_ev_per_atom": -3.551, "static_dielectric_constant": 18.251, "refractive_index": 2.06, "tauc_gap_ev": 5.246, "bulk_modulus_gpa": 122.268, "shear_modulus_gpa": 47.676, "electronic_dielectric_constant": 4.118, "hse06_gap_between_levels_at_gamma_ev": 5.382, "failures": [], "structure_from_the_learned_potential": {"cubic_cell_side_angstrom": 10.758, "positions_angstrom": {"Hf": [[8.34, 7.132, 2.588], [7.874, 4.505, 4.778], [6.19, 9.411, 3.916], [10.53, 5.667, 7.492], [8.906, 1.405, 3.804], [7.155, 4.608, 0.515], [3.12, 1.043, 4.6], [10.596, 6.573, 10.669], [0.314, 9.426, 6.398], [7.624, 10.326, 0.499], [10.489, 2.887, 0.713], [10.412, 10.478, 9.544], [4.759, 3.4, 6.116], [3.015, 3.414, 9.47], [2.364, 5.688, 1.643], [0.332, 6.663, 4.059], [2.957, 0.043, 0.53], [0.445, 3.534, 4.314], [2.308, 8.072, 9.191], [8.288, 7.784, 5.866], [0.159, 9.663, 2.07], [2.871, 8.747, 4.087], [7.451, 10.247, 7.5], [4.044, 0.803, 8.361], [5.298, 7.98, 0.888], [8.015, 7.367, 9.493]], "O": [[4.481, 2.969, 8.15], [7.465, 2.951, 3.35], [5.88, 4.895, 4.597], [6.504, 1.024, 1.114], [2.94, 3.763, 0.964], [9.304, 2.914, 5.111], [9.733, 3.596, 7.673], [3.55, 5.028, 3.319], [5.723, 10.635, 8.274], [1.083, 9.935, 0.196], [7.277, 8.937, 2.102], [4.345, 7.669, 9.756], [3.81, 5.196, 9.53], [9.1, 5.456, 3.524], [2.119, 1.651, 8.465], [8.373, 10.56, 9.356], [8.554, 6.284, 0.669], [1.546, 1.679, 1.111], [1.815, 7.171, 0.286], [4.783, 8.108, 2.991], [4.369, 10.26, 4.248], [10.509, 1.823, 9.751], [7.058, 0.499, 3.605], [6.79, 8.672, 10.436], [3.147, 10.008, 9.371], [1.311, 8.04, 5.181], [1.351, 4.02, 8.379], [0.518, 4.71, 0.42], [1.979, 10.362, 5.385], [10.198, 7.519, 6.753], [7.599, 8.166, 7.789], [0.835, 6.632, 8.877], [0.424, 5.197, 5.527], [7.863, 1.457, 7.34], [8.649, 3.427, 0.791], [6.685, 9.38, 5.787], [3.895, 1.473, 6.35], [3.897, 1.44, 2.157], [0.865, 9.271, 8.313], [4.87, 2.386, 4.281], [10.348, 7.687, 1.888], [9.226, 5.791, 9.076], [2.023, 7.258, 2.985], [10.57, 0.559, 7.54], [8.477, 5.721, 6.276], [2.897, 7.365, 7.413], [6.564, 6.076, 2.095], [4.148, 7.147, 5.103], [0.908, 4.971, 2.979], [3.48, 4.884, 6.251], [4.491, 9.701, 0.998], [2.156, 2.61, 3.501], [10.161, 10.643, 3.644], [9.656, 8.393, 10.058], [5.219, 6.307, 7.531], [5.729, 3.58, 1.506], [9.106, 9.746, 6.207], [9.52, 10.756, 0.984], [6.995, 7.374, 4.248], [9.488, 7.945, 4.178], [7.078, 3.513, 9.482], [6.739, 3.682, 6.523], [6.333, 6.077, 9.925], [10.248, 2.491, 2.744], [3.843, 1.604, 10.254], [1.202, 2.406, 5.872], [4.25, 6.33, 1.379], [2.1, 10.01, 2.62]], "Si": [[4.913, 6.273, 9.132], [2.672, 2.503, 1.947], [3.878, 6.431, 6.552]], "Ta": [[0.58, 2.308, 7.664], [4.993, 6.123, 3.403], [5.907, 2.091, 2.594], [7.896, 3.166, 7.897]]}}, "structure_relaxed_by_dft": {"cubic_cell_side_angstrom": 10.768, "positions_angstrom": {"Hf": [[8.353, 7.187, 2.557], [7.851, 4.317, 4.749], [6.192, 9.48, 3.903], [10.544, 5.507, 7.547], [9.012, 1.3, 3.522], [7.15, 4.635, 0.458], [3.125, 1.043, 4.52], [10.546, 6.611, 10.659], [0.398, 9.549, 6.247], [7.643, 10.369, 0.57], [10.511, 2.906, 0.608], [10.519, 10.388, 9.438], [4.72, 3.273, 6.132], [3.062, 3.381, 9.509], [2.26, 5.772, 1.715], [0.264, 6.651, 4.35], [2.852, 0.02, 0.561], [0.468, 3.474, 4.303], [2.301, 8.003, 9.156], [8.303, 8.003, 5.822], [0.115, 9.601, 2.345], [2.904, 8.732, 4.124], [7.517, 10.432, 7.577], [4.037, 0.746, 8.381], [5.299, 7.983, 0.887], [7.966, 7.432, 9.455]], "O": [[4.501, 2.88, 8.159], [7.501, 2.939, 3.246], [5.939, 4.965, 4.561], [6.427, 1.032, 0.999], [2.953, 3.862, 0.983], [9.377, 2.792, 4.965], [9.857, 3.482, 7.862], [3.454, 5.133, 3.375], [5.725, 10.571, 8.276], [0.864, 10.009, 0.364], [7.191, 8.914, 2.072], [4.314, 7.688, 9.749], [3.861, 5.166, 9.505], [9.033, 5.672, 3.822], [2.173, 1.663, 8.474], [8.479, 10.606, 9.477], [8.528, 6.271, 0.663], [1.587, 1.76, 1.022], [1.769, 7.196, 0.265], [4.774, 8.116, 3.018], [4.378, 10.277, 4.203], [10.603, 1.674, 9.781], [7.062, 0.514, 3.458], [6.793, 8.758, 10.435], [2.973, 10.008, 9.406], [1.43, 8.001, 5.347], [1.406, 4.009, 8.421], [0.494, 4.772, 0.484], [2.111, 10.329, 5.421], [10.075, 7.181, 6.373], [7.581, 8.183, 7.717], [0.789, 6.627, 8.839], [0.464, 5.023, 5.637], [7.979, 1.588, 7.552], [8.631, 3.392, 0.618], [6.834, 9.67, 5.742], [3.906, 1.37, 6.329], [3.892, 1.446, 2.117], [0.856, 9.15, 8.165], [4.849, 2.374, 4.226], [10.208, 7.76, 1.701], [9.196, 5.847, 9.075], [1.799, 7.422, 3.005], [10.717, 0.529, 7.476], [8.42, 5.047, 6.603], [2.967, 7.289, 7.44], [6.556, 6.132, 2.096], [4.204, 7.164, 5.128], [0.82, 5.076, 3.101], [3.545, 4.858, 6.26], [4.375, 9.656, 1.004], [2.173, 2.64, 3.444], [10.402, 10.742, 4.061], [9.646, 8.424, 9.958], [5.302, 6.296, 7.548], [5.729, 3.605, 1.475], [9.178, 9.727, 6.389], [9.311, 0.066, 1.661], [7.056, 7.559, 4.273], [9.634, 8.229, 4.018], [7.013, 3.838, 9.314], [6.686, 3.291, 6.274], [6.292, 6.214, 10.03], [10.329, 2.541, 2.604], [3.844, 1.545, 10.271], [1.317, 2.362, 5.842], [4.175, 6.375, 1.409], [2.076, 10.114, 2.726]], "Si": [[4.917, 6.294, 9.14], [2.7, 2.555, 1.897], [3.957, 6.39, 6.559]], "Ta": [[0.648, 2.289, 7.628], [4.975, 6.14, 3.397], [5.898, 2.081, 2.534], [7.919, 3.433, 7.772]]}}, "run_times": ["melt and quench on the learned potential PET-MAD-S 1.6 (with VASP's single points, to correct its pressure), 6 runs (101 atoms): 5,236 to 7,886 s each on 4 vCPUs (AMD EPYC).", "r²SCAN+rVV10 relaxation in VASP, 6 runs (101 atoms): 367 to 2,487 s each on 16 vCPUs (AMD EPYC).", "r²SCAN response to a field in VASP, 4 runs (101 atoms): 1,409 to 1,572 s each on 16 vCPUs (AMD EPYC).", "r²SCAN+rVV10 force constants in VASP, 4 runs (101 atoms): 543 to 903 s each on 16 vCPUs (AMD EPYC).", "r²SCAN+rVV10 elastic constants in VASP, 6 runs (101 atoms): 946 to 1,962 s each on 16 vCPUs (AMD EPYC, Intel Xeon).", "HSE06 levels in VASP, 4 runs (101 atoms): 276 to 334 s each on 16 vCPUs (AMD EPYC).", "r²SCAN optical spectrum in VASP, 4 runs (101 atoms): 590 to 1,024 s each on 16 vCPUs (AMD EPYC)."]}